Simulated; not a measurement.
{"material": "amorphous Zn₇₄Sn₁₄W₇In₅ oxide", "family": "amorphous oxide semiconductors", "design": {"base": "Zn", "second": "In", "second_percent": 5, "third": "Sn", "third_percent": 14, "fourth": "W", "fourth_percent": 7}, "nominal_atomic_percent": {"In": 2.17, "O": 56.62, "Sn": 6.07, "W": 3.04, "Zn": 32.1}, "method": "One cell of this glass, which learned potentials quenched from the melt and DFT then relaxed. One cell's values scatter about the glass's. Springs kept the hot anions from pairing. So fast a quench leaves more disorder than a real glass has, and the composition may really crystallise or unmix. VASP then calculated the cells in r²SCAN+rVV10 at one k-point, without spin. A cell counts as relaxed if no force is over 0.15 eV/Å. A learned potential proposes how the ions follow a strain or a field, and directions in which it slides are pinned. That can leave one cell's modulus a fifth too high. The moduli are Voigt's averages, an upper bound. Neighbours are counted within 1.32 times the cation's usual distance to its three nearest anions, and their means are over the cations. The mean bond length averages each kind of bond's median. The formation energy is from the elements' crystals and molecules, whose runs had their own cutoff and k-meshes, with no correction. The electrons' responses are plain r²SCAN's. ε∞ is from our DFT code, by perturbation theory on a 3×3×3 mesh, with the cells as VASP had relaxed them. The ions' part of κ is VASP's, with Born charges from a finite field at one k-point. The spectrum is VASP's, of independent electrons on a 3×3×3 mesh, with the empty bands raised by HSE06's shift. Tauc's line is fitted where α is 30,000 to 200,000 per cm, and no gap is given where it ends well below the cells' lowest transitions. The index is at 633 nm, from our DFT code's ε∞, with that spectrum's dispersion.", "check_against_measurements": {"summary": "Against measurements on dense films and bulk glasses of oxides and oxynitrides, this method's mean error, and its root-mean-square error in a change, were: density 1% low and 5% (45 cases); Young's modulus 18% low and 21% (29 cases); index 1% high and 3% (34 cases); dielectric constant κ 3% low and 37% (76 cases); Tauc gap 13% low and 23% (31 cases, and 1 with no value). Over amorphous materials of all sorts, they were 1% high and 2% for 50 bond lengths, and 1% high and 13% for 53 coordination numbers. No formation energy or thermal conductivity was compared. Those cases had ε∞ from VASP's finite field at one k-point, so the index and κ with our DFT code's ε∞ haven't been compared with measurements.", "properties": {"density": {"bar": "met", "least_change_taken_as_resolved": "12%"}, "Young's modulus": {"bar": "missed, with an error in a change of 21% (23% among films), against a bar of 11% and 64% for predicting no change", "least_change_taken_as_resolved": "26%"}, "refractive index": {"bar": "missed, with an error in a change of 4.1% among films, against a bar of 3.5% and 19% for predicting no change", "least_change_taken_as_resolved": "7%"}, "dielectric constant κ": {"bar": "missed, with an error in a change of 37% (45% among films), against a bar of 15% and 90% for predicting no change", "least_change_taken_as_resolved": "57%"}, "mean bond length": {"bar": "missed, with an error in a change of 2.7% among films, against a bar of 2% and 22% for predicting no change", "least_change_taken_as_resolved": "4%"}, "mean coordination number": {"bar": "missed, with an error in a change of 13% (15% among films), against a bar of 10% and 69% for predicting no change", "least_change_taken_as_resolved": "17%"}}}, "atoms_in_the_cell": {"In": 2, "O": 56, "Sn": 6, "W": 3, "Zn": 32}, "density_g_per_cm3": 6.135, "youngs_modulus_gpa": 99.457, "mean_coordination": 4.558, "mean_bond_length_angstrom": 1.998, "formation_energy_ev_per_atom": -1.694, "static_dielectric_constant": 14.13, "refractive_index": 2.13, "bulk_modulus_gpa": 107.005, "shear_modulus_gpa": 36.97, "electronic_dielectric_constant": 4.294, "hse06_gap_between_levels_at_gamma_ev": 2.582, "failures": [], "structure_from_the_learned_potential": {"cubic_cell_side_angstrom": 10.681, "positions_angstrom": {"In": [[0.773, 3.022, 5.37], [6.168, 3.309, 8.396]], "O": [[8.259, 3.569, 8.78], [2.969, 2.256, 10.312], [9.027, 9.507, 1.228], [1.485, 9.248, 10.502], [10.448, 2.104, 3.661], [6.003, 10.063, 2.504], [1.248, 7.874, 7.999], [0.416, 1.012, 1.064], [9.723, 2.485, 6.375], [6.255, 4.467, 6.649], [7.156, 6.552, 9.261], [0.597, 9.444, 3.144], [8.322, 8.026, 3.617], [3.646, 3.86, 4.602], [4.561, 5.291, 1.664], [8.806, 8.201, 6.871], [2.765, 9.04, 5.198], [1.621, 4.533, 6.592], [3.266, 10.243, 7.773], [0.117, 0.211, 8.46], [8.471, 4.972, 3.607], [4.826, 1.925, 7.43], [3.692, 6.551, 6.388], [4.949, 2.229, 2.188], [0.3, 2.935, 9.067], [8.937, 1.049, 10.161], [2.12, 5.566, 9.495], [8.049, 10.648, 4.709], [9.829, 8.501, 9.598], [4.132, 7.775, 8.856], [1.137, 7.075, 1.181], [4.246, 10.547, 10.555], [5.991, 5.855, 4.359], [2.217, 3.872, 1.512], [6.805, 9.211, 9.988], [0.5, 7.236, 5.071], [7.182, 2.932, 4.666], [6.067, 1.832, 9.902], [10.034, 3.657, 1.017], [3.857, 8.111, 1.34], [7.886, 0.671, 7.655], [6.342, 7.12, 1.621], [2.791, 10.643, 2.521], [2.986, 6.454, 3.398], [7.76, 1.338, 2.316], [8.486, 5.648, 6.079], [0.176, 9.994, 5.91], [7.185, 4.234, 0.683], [4.822, 4.68, 9.385], [2.099, 1.539, 5.812], [5.943, 8.915, 6.766], [9.015, 6.406, 0.777], [4.925, 8.139, 3.881], [0.92, 4.712, 3.954], [10.073, 5.781, 9.032], [4.912, 0.721, 4.907]], "Sn": [[2.529, 5.466, 5.095], [8.879, 4.711, 10.395], [10.371, 10.27, 10.49], [7.969, 9.889, 2.864], [0.799, 7.182, 9.878], [9.435, 1.892, 8.279]], "W": [[1.033, 8.921, 4.806], [4.681, 6.995, 2.445], [7.181, 4.716, 5.108]], "Zn": [[3.593, 1.167, 1.184], [5.3, 7.457, 5.634], [1.662, 0.566, 7.353], [4.191, 1.302, 9.173], [10.355, 9.015, 7.702], [8.826, 1.685, 4.861], [0.847, 4.586, 8.308], [8.212, 7.97, 10.62], [9.266, 1.866, 1.326], [3.284, 4.207, 10.549], [1.965, 8.866, 1.681], [5.583, 9.54, 0.745], [6.145, 1.506, 3.608], [9.128, 7.295, 5.163], [3.2, 9.311, 9.592], [6.025, 8.062, 8.596], [3.728, 5.939, 8.362], [10.012, 4.017, 2.959], [7.191, 0.325, 9.457], [3.905, 2.294, 5.711], [3.816, 3.705, 2.69], [2.965, 8.304, 7.216], [7.741, 9.812, 6.45], [1.56, 5.541, 2.162], [8.123, 6.499, 2.444], [4.284, 10.058, 3.67], [1.085, 0.854, 2.912], [8.53, 6.498, 7.892], [4.935, 10.663, 6.718], [6.008, 5.616, 0.01], [6.478, 2.474, 1.004], [1.098, 2.7, 0.176]]}}, "structure_relaxed_by_dft": {"cubic_cell_side_angstrom": 10.665, "positions_angstrom": {"In": [[0.782, 3.018, 5.35], [6.151, 3.332, 8.372]], "O": [[8.238, 3.571, 8.745], [2.958, 2.259, 10.281], [9.009, 9.481, 1.22], [1.483, 9.243, 10.491], [10.439, 2.105, 3.651], [6.01, 10.06, 2.525], [1.247, 7.858, 7.991], [0.413, 1.008, 1.06], [9.718, 2.475, 6.36], [6.21, 4.515, 6.628], [7.156, 6.525, 9.249], [0.573, 9.429, 3.128], [8.339, 8.005, 3.621], [3.604, 3.871, 4.613], [4.566, 5.278, 1.665], [8.796, 8.164, 6.856], [2.765, 9.053, 5.171], [1.61, 4.524, 6.588], [3.267, 10.241, 7.772], [0.11, 0.21, 8.445], [8.414, 4.922, 3.569], [4.839, 1.935, 7.411], [3.675, 6.552, 6.384], [4.94, 2.23, 2.195], [0.278, 2.927, 9.061], [8.911, 1.045, 10.139], [2.106, 5.555, 9.505], [8.066, 10.616, 4.708], [9.805, 8.488, 9.586], [4.127, 7.758, 8.848], [1.149, 7.081, 1.19], [4.246, 10.543, 10.542], [5.958, 5.848, 4.307], [2.211, 3.849, 1.531], [6.783, 9.194, 9.985], [0.541, 7.205, 5.073], [7.144, 2.907, 4.689], [6.05, 1.855, 9.889], [10.019, 3.658, 1.003], [3.884, 8.094, 1.327], [7.86, 0.66, 7.642], [6.363, 7.111, 1.624], [2.788, 10.632, 2.518], [3.0, 6.45, 3.389], [7.765, 1.342, 2.324], [8.487, 5.596, 6.046], [0.169, 9.968, 5.905], [7.179, 4.238, 0.677], [4.801, 4.679, 9.365], [2.099, 1.526, 5.785], [5.94, 8.891, 6.763], [9.043, 6.395, 0.765], [4.931, 8.14, 3.886], [0.898, 4.725, 3.942], [10.057, 5.775, 9.003], [4.909, 0.721, 4.913]], "Sn": [[2.49, 5.492, 5.095], [8.865, 4.708, 10.361], [10.351, 10.255, 10.47], [7.976, 9.864, 2.866], [0.783, 7.168, 9.874], [9.408, 1.886, 8.256]], "W": [[1.032, 8.908, 4.786], [4.699, 6.981, 2.459], [7.147, 4.701, 5.075]], "Zn": [[3.587, 1.183, 1.178], [5.297, 7.43, 5.632], [1.649, 0.555, 7.327], [4.18, 1.304, 9.147], [10.328, 9.001, 7.695], [8.812, 1.684, 4.848], [0.845, 4.572, 8.303], [8.189, 7.95, 10.609], [9.253, 1.868, 1.313], [3.28, 4.204, 10.546], [1.992, 8.866, 1.676], [5.569, 9.538, 0.769], [6.138, 1.477, 3.598], [9.135, 7.24, 5.159], [3.202, 9.293, 9.596], [6.018, 8.043, 8.591], [3.701, 5.928, 8.345], [9.996, 4.017, 2.94], [7.15, 0.329, 9.452], [3.909, 2.304, 5.706], [3.815, 3.705, 2.71], [2.968, 8.308, 7.209], [7.737, 9.778, 6.435], [1.566, 5.536, 2.15], [8.145, 6.486, 2.434], [4.256, 10.049, 3.69], [1.077, 0.847, 2.904], [8.513, 6.456, 7.853], [4.941, 10.648, 6.718], [5.98, 5.612, 0.018], [6.467, 2.481, 1.01], [1.097, 2.698, 0.179]]}}, "run_times": ["r²SCAN response to a field in our DFT code, 3 runs (97 to 99 atoms): 27 to 34 s each on one H100."]}